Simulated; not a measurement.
{"formula": "Ca2YNbO6", "space_group": "Pc", "property": "effective masses", "method": {"name": "r²SCAN without spin–orbit coupling or phonons, as the bare bands' conductivity masses, averaged over each edge's carriers at 300 K", "program": "The DFT code and BoltzTraP2 26.3.1"}, "notes": ["A carrier's mass is the harmonic mean over directions.", "The distance to the next band is the least at one k-point, among the states within 0.1 eV of the edge.", "Coordinates of k are in the reciprocal axes of the conventional cell.", "The remaining notes are on the crystal's structure and ground state.", "In a wide-gap oxide of Ti, V, Nb, Ta, Mo or W, the gap in r²SCAN is typically 0 to 15% below the measured edge of absorption, by our tests."], "caution": "Some of these results are doubtful; see the notes after them.", "structure": {"cell": {"a": 5.54, "b": 5.837, "c": 9.735, "beta": 124.07}, "sites": [["Ca", "2a", 0, 0.1966, 0], ["Ca", "2a", 0.2326, 0.2496, 0.7476], ["Y", "2a", 0.4554, 0.3074, 0.4831], ["Nb", "2a", 0.7357, 0.2421, 0.2506], ["O", "2a", 0.0032, 0.4867, 0.8366], ["O", "2a", 0.0937, 0.067, 0.3165], ["O", "2a", 0.3945, 0.4101, 0.2111], ["O", "2a", 0.515, 0.0568, 0.6774], ["O", "2a", 0.6236, 0.3193, 0.0247], ["O", "2a", 0.8294, 0.1813, 0.4822]], "relaxed_in": "r²SCAN", "starting_structure": "a guess, made by putting other elements into another crystal's structure, and relaxing or resizing it with learned potentials"}, "values": {"electron_mass_mₑ": 3.6, "electron_masses_by_direction_mₑ": {"at 15° from the normal to the ab plane": 2.4, "along b": 4.3, "at 15° from a": 5.5}, "electron_density_of_states_mass_mₑ": 5.2, "effective_density_of_conduction_states_at_300_K_per_cm3": 2.9e+20, "conduction_bottom_at": "near k = (0.46, 0.5, −0.54)", "distance_to_the_next_conduction_band_eV": 0.0, "hole_mass_mₑ": 7.1, "hole_masses_by_direction_mₑ": {"normal to the ab plane": 4.5, "along b": 9.7, "along a": 11}, "hole_density_of_states_mass_mₑ": 9.9, "effective_density_of_valence_states_at_300_K_per_cm3": 7.8e+20, "valence_top_at": "zone-boundary point k = (0.5, 0, 0)", "distance_to_the_next_valence_band_eV": 0.0}, "ground_state": {"method": "r²SCAN", "program": "dft", "energy_above_hull_meV_per_atom": 21, "magnetic_order": "none"}, "notes_on_the_results": {"notes": ["The remaining notes are on the crystal's structure and ground state.", "Another structure of this formula, one from the Materials Project in space group P2_1/c, lies 11 meV per atom below the crystal."], "on_the_method": {"known_error": "We have no test on bands as narrow as its electrons' and holes', whose masses depend strongly on the functional, and whose real carriers often hop as small polarons."}}, "run_times": {"this_property": ["r²SCAN single point with band energies, 5 runs (20 atoms, 36 k-points): from 17 s (bands at 63 k-points) to 64 s (bands at 320 k-points) on 16 vCPUs (AMD EPYC), summing to 3.0 min.", "r²SCAN single point with band energies, 2 runs (20 atoms, 36 k-points): 13 s (bands at 1 k-point) and 14 s (bands at 9 k-points) on 4 vCPUs (AMD EPYC).", "BoltzTraP2, band interpolation and Boltzmann transport (20 atoms, 14 bands, 587 irreducible k-points): 27 s on 4 vCPUs (AMD EPYC).", "Together these used 51 vCPU-minutes."]}}